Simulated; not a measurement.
{"formula": "TiMnCo2", "space_group": "Fm-3m", "property": "orbital make-up of the electronic states", "method": {"name": "r²SCAN, with Löwdin's projections of the states", "program": "our DFT code", "known_error": "In our tests on 61 crystals, our DFT code and VASP agreed within 0.05 eV on a centre and 1 point on a share nine times in ten, but another choice of orbitals often changes a share by 10 to 60% of itself, and typically moves a centre by 0.1 eV, or by 0.3 for an early metal's d and 0.7 for a metal's p."}, "notes": ["Our DFT code projects the states on free atoms' orbitals, made orthogonal by Löwdin's method, and our own script averages over energy, so counts and shares are approximate.", "A shell's centre is the mean energy of the middle 80% of its filled states, over all its element's atoms, and its marks are the means around their 10% and 90% points. Its count includes its share of the bonds, so a formally empty shell has one too.", "Energies are from the Fermi level, and states are counted down to −12 eV, or −17 for Ti 3d. A shell may have gaps between its marks, so its centre is a mean and needn't be a level. Weight in a distant band can pull a mark far out, and the centre too.", "Densities of states are of both spins, and are converged to about 5%, except beside narrow peaks and in dips. Those at the Fermi level are averaged over about 0.1 eV, so beside a steep edge they take in its tail.", "The rest of the states lies in shells that aren't named, such as most elements' outer s, or in no orbital, as between the atoms. Most metals' empty p shells aren't projected on, so their neighbours' counts and shares take in part of that weight.", "The remaining notes are on the crystal's structure and ground state.", "r²SCAN can give a metal moments that are too large, or that the real one lacks, and can choose the wrong order."], "values": {"filled_shells": {"Ti 3d": {"electrons_per_atom": 2.9, "centre_eV": -2.44, "lower_mark_eV": -4.3, "upper_mark_eV": -0.9}, "Mn 3d": {"electrons_per_atom": 5.7, "centre_eV": -2.47, "lower_mark_eV": -4.2, "upper_mark_eV": -1.1}, "Co 3d": {"electrons_per_atom": 7.8, "centre_eV": -2.22, "lower_mark_eV": -3.9, "upper_mark_eV": -1.0}}, "states_at_the_fermi_level_per_eV_per_atom": 0.36, "mean_states_per_eV_per_atom_in_ranges_from_the_fermi_level": {"−1.5 to 0 eV": 1.23, "−0.3 to 0 eV": 0.31, "0 to 0.3 eV": 0.37, "0 to 1.5 eV": 0.55}, "shares_at_the_fermi_level_percent": {"Ti 3d": 29, "Co 3d": 18, "Mn 3d": 18, "the rest": 35}, "states_at_the_fermi_level_per_eV_per_atom_of_its_element": {"Ti 3d": 0.42, "Mn 3d": 0.26, "Co 3d": 0.13}}, "structure": {"cell": {"a": 5.848}, "sites": [["Ti", "4a", 0, 0, 0], ["Mn", "4b", 0.5, 0.5, 0.5], ["Co", "8c", 0.25, 0.25, 0.25]], "relaxed_in": "r²SCAN", "starting_structure": "a calculated one from the Open Quantum Materials Database"}, "ground_state": {"method": "r²SCAN", "program": "our DFT code", "energy_above_hull_meV_per_atom": 0, "magnetic_order": "ferrimagnetic"}, "notes_on_the_results": {"notes": ["Within 1.5 eV of the Fermi level the density of states, per eV and atom and averaged over about 0.1 eV, is highest (2.76) at −1.20 eV. It stays above half of that from −2.98 to −0.98 eV, which reaches beyond those 1.5 eV. Within 1.5 eV of the Fermi level it is lowest (0.27) at −0.25 eV."]}, "run_times": {"this_property": ["Our DFT code, r²SCAN single point with density of states (4 atoms, 11×11×11 k-mesh, 19×19×19 k-mesh for the density of states, spin-polarised): 29 s on 4 vCPUs (AMD EPYC)."]}}